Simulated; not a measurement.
{"property": "binding energies and charge levels of a defect pair", "host": "wurtzite ZnO", "formula": "ZnO", "space_group": "P6_3mc", "defect": "Li on a site of Zn next to Mg on a site of Zn", "symbol": "Li_Zn–Mg_Zn", "method": "The defects' values and the gaps are calculated by DFT, and not measured. The main ones are the hybrid HSE06's, with PBE0's and r²SCAN's beside them where those were obtained. The program is the DFT code, a plane-wave PAW code, at 420 eV, with one mean-value k-point in each supercell. In every functional the cell is held at r²SCAN's lattice, and the host's sites and the distances between them are r²SCAN's. At each charge r²SCAN relaxed many starts in the small cell (sites, bonds made or broken, spins and random moves), and the best of those in the main cell. HSE06 then relaxed the best few at the charges that might be stable, with further starts where a carrier might settle on one atom. PBE0, whose gap is wider, relaxed HSE06's lowest states again. Charged cells have Kumagai and Oba's correction (Phys. Rev. B 89, 195205), by our own code, with the static permittivity. Band edges are the perfect crystal's in the same functional, a hybrid's from a coarse mesh plus r²SCAN's change to a fine one, and they aren't shifted to the measured gap. As a check of the size, r²SCAN's lowest structures were relaxed again in the large cell. There is no spin–orbit coupling, dispersion term or vibrational energy. Each run's spin is collinear and fixed. Open shells with no net spin were tried only on dangling bonds in a covalent crystal, or where some moments had turned over by themselves. Holes on separate anions were mostly tried only with parallel spins, so their net spin is undecided.", "known_error": "Against 60 measured levels of pairs, most of them in Si and none a deep one in an oxide, this method's HSE06 missed by 0.09 eV on average and by at most 0.42, so close levels or spins may be in the wrong order, and 14 of the 60 came out metastable or at or beyond a band's edge. Against 18 measured binding energies HSE06 missed by 0.21 eV on average and by at most 0.74, nearly always binding too strongly. Other functionals' values weren't checked against measurements. Levels in wide-gap oxides and nitrides are probably less sure, since they move with the share of exact exchange. The large cell moved about 95% of r²SCAN's levels and bindings by 0.09 eV or less, though it tends to move a layered host's further. Searching 61 defects again, with three times the random moves, found a lower state in HSE06 for 5 of them, by 0.2 to 0.5 eV, and at 7 of 183 stable charges.", "definitions": "The two parts are nearest neighbours of their kinds of site, and an interstitial lies beside its partner or on an atom beside it. A binding energy is the separate parts' energy less the pair's, so it's positive where they attract. At a fixed charge the parts share it in the cheapest way that their counted states allow, which may leave a hole (h⁺) or an electron (e⁻) to the crystal. At a given Fermi level each has its own stable charge, and electrons come and go at that level. A neutral defect is the lowest of its neutral state and its charged ones with their carriers given to the crystal, at the band's edge or self-trapped. Each charge has the lowest sites, shape and spin that were found for it, so a level may join states on unlike sites. Levels are thermodynamic. Stable charges, structures and unlabelled values are HSE06's. A level at or just beyond an edge is of a localised state, and may lie inside the real gap, above all where HSE06's is too narrow. Another functional's values are for the same charges, from its own valence band, and may lie outside its own gap. They're left out where no such state was obtained in it, or its lowest isn't counted. A state isn't counted if a carrier has over 30% of its weight spread on the far half of the atoms, so shallow, hydrogen-like levels are missing, and such a donor or acceptor shows as charged across the gap. Nor is one in which the host breaks down at an extreme charge, by joining its anions with more holes than the parts bring or by further atoms leaving their sites, though most that have a milder charge's shape do count, as do most pairs with v_O at +2. Such states weren't searched in full. A state's energy is its cell's less the perfect cell's, with its electrons exchanged at the valence band's top and no reservoir for its atoms. Its nearest atoms are in Å from its middle. An atom's moment is the spin in its share of the cell, which can be a neighbour's dangling bond's. A small v is a vacancy.", "notes_with_values_in_HSE06_unless_they_name_another_method": ["Some of these results are doubtful; see the notes after them."], "band_gap_eV": {"HSE06": 2.53, "PBE0": 3.21, "r2SCAN": 1.24}, "binding_energies": {"at_fixed_charge": [{"reaction": "Li_Zn(0) + Mg_Zn(0) → Li_Zn–Mg_Zn(0)", "binding_eV": {"HSE06": 0.0, "PBE0": 0.0}}, {"reaction": "Li_Zn(-1) + Mg_Zn(0) → Li_Zn–Mg_Zn(-1)", "binding_eV": {"HSE06": -0.01, "PBE0": -0.01, "r2SCAN": -0.01, "r2SCAN_in_the_large_cell": 0.0}}], "by_fermi_level_in_HSE06": [{"fermi_level": "the valence band's top", "reaction": "Li_Zn(0) + Mg_Zn(0) → Li_Zn–Mg_Zn(0)", "binding_eV": {"HSE06": 0.0}}, {"fermi_level": "mid-gap", "reaction": "Li_Zn(-1) + Mg_Zn(0) → Li_Zn–Mg_Zn(-1)", "binding_eV": {"HSE06": -0.01}}, {"fermi_level": "the conduction band's bottom", "reaction": "Li_Zn(-1) + Mg_Zn(0) → Li_Zn–Mg_Zn(-1)", "binding_eV": {"HSE06": -0.01}}], "between_neutral_defects_in_HSE06": {"binding_eV": {"HSE06": 0.0}, "with_their_carriers_in_the_crystal": []}, "further_apart_in_r2SCAN": {"charge": -1, "about": "Some pairings beyond nearest neighbours, on the nearest pair's kinds of site, each relaxed once at its spin, with no search. A negative energy means that it's bound more strongly.", "pairings": [{"sites_apart_Å": 4.56, "energy_above_the_nearest_pair_eV": {"r2SCAN": -0.01}}]}}, "stable_charges_in_HSE06": [0, -1], "charge_transition_levels": [{"transition": "(0/-1)", "above_valence_band_eV": {"HSE06": 0.14, "PBE0": 0.5}, "below_conduction_band_in_HSE06_eV": 2.39}], "parts_alone": {"Li_Zn": {"stable_charges_in_HSE06": [0, -1], "charge_transition_levels": [{"transition": "(0/-1)", "above_valence_band_eV": {"HSE06": 0.13, "PBE0": 0.5}, "below_conduction_band_in_HSE06_eV": 2.4}]}, "Mg_Zn": {"stable_charges_in_HSE06": [0], "charge_transition_levels": []}}, "states": [{"method": "HSE06", "charge": 0, "stable_for_fermi_levels_eV": [0.0, 0.14], "net_spin_μB": 1, "structure": "One Li lies 0.32 Å from a 4-fold site of Zn, with 3 O at 1.88 to 1.89 Å. One Mg lies on a 4-fold site of Zn, with 4 O at 1.93 to 1.97 Å. Those two atoms are 3.28 Å apart. Its largest moments, in μB, are 0.76 on O.", "energy_eV": {"HSE06": 4508.419}, "of_which_Kumagai_Oba_correction_eV": 0, "nearest_atoms": ["Li 0.00 -1.07 -1.24", "Mg 0.00 1.07 1.24", "O 1.61 -1.71 -1.97", "O -1.61 -1.70 -1.97", "O 0.00 -0.75 0.62", "O -1.61 2.02 0.64", "O 1.61 2.02 0.64", "O 0.00 1.10 3.21", "O 0.00 1.30 -2.04"], "next_state_found": {"method": "HSE06", "higher_by_eV": {"HSE06": 0.05}, "net_spin_μB": 1, "structure": "One Li lies 0.34 Å from a 4-fold site of Zn, with 3 O at 1.88 to 1.89 Å. One Mg lies on a 4-fold site of Zn, with 4 O at 1.93 to 2.01 Å. Those two atoms are 3.54 Å apart. Its largest moments, in μB, are 0.80 on O."}}, {"method": "HSE06", "charge": -1, "stable_for_fermi_levels_eV": [0.14, 2.53], "net_spin_μB": 0, "structure": "One Li lies on a 4-fold site of Zn, with 4 O at 1.97 to 1.98 Å. One Mg lies on a 4-fold site of Zn, with 4 O at 1.92 to 1.99 Å. Those two atoms are 3.15 Å apart.", "energy_eV": {"HSE06": 4508.557}, "of_which_Kumagai_Oba_correction_eV": 0.29, "nearest_atoms": ["Li 0.00 -0.93 -1.27", "Mg 0.00 0.93 1.27", "O 0.00 -0.91 0.71", "O 1.62 1.89 0.70", "O -1.62 1.88 0.70", "O 1.62 -1.86 -1.91", "O -1.62 -1.86 -1.91", "O 0.00 0.95 -1.89", "O 0.00 0.96 3.26"]}], "search": {"charges_tried": [-3, -2, -1, 0, 1], "r2SCAN_relaxations_in_the_small_cell": 186, "r2SCAN_relaxations_in_the_main_cell": 5, "HSE06_relaxations": 11}, "host_crystal": {"lattice": "relaxed in r²SCAN", "primitive_cell_Å": ["3.2351 0.0000 0.0000", "-1.6176 2.8017 0.0000", "0.0000 0.0000 5.2112"], "atoms_Å": ["Zn 0.0000 1.8678 5.2096", "Zn 1.6176 0.9339 2.6040", "O 0.0000 1.8678 1.9767", "O 1.6176 0.9339 4.5823"], "static_permittivity_in_r2SCAN_xx_yy_zz": [8.8, 8.8, 9.7], "supercells": {"small": {"atoms": 72, "nearest_image_Å": 10}, "main": {"atoms": 140, "nearest_image_Å": 12.4, "matrix": [[2, 4, -1], [1, -3, -1], [-4, -3, -1]], "k_point": [0.23, -0.23, 0.25]}, "large": {"atoms": 280, "nearest_image_Å": 16}}}, "notes_on_the_results": {"notes_with_values_in_HSE06_unless_they_name_another_method": ["Li_Zn(0) has a state whose carrier is too diffuse for this cell (36% of it is on the far half of the atoms), which isn't counted. As the cell gives it, it would be stable by up to 0.06 eV, so a level near that band may be missing.", "HSE06 probably holds Li_Zn's hole far too weakly. Published DFT with a correction for holes (Lany and Zunger, 2009, arXiv:0905.0018) finds a deep acceptor, with the hole on one O and (0/-1) at 0.86 eV above the valence band. If so, whatever rests on neutral Li_Zn, or on a Fermi level at that band, is off by as much as the levels differ."]}, "run_times": ["search of many r²SCAN relaxations, four at a time, in the small cell, 7 runs (72 atoms): 342 to 1,229 s each on 16 vCPUs (AMD EPYC).", "r²SCAN relaxation, in the main cell, 10 runs: 40 to 112 s each on 8 vCPUs (AMD EPYC).", "HSE06 band edges, in the primitive cell (4 atoms): 8 s on 32 vCPUs (AMD EPYC).", "r²SCAN band edges, in the primitive cell, 2 runs (4 atoms): 5 to 10 s each on 32 vCPUs (AMD EPYC).", "HSE06 relaxation, in the main cell, 12 runs: 5 to 23 s each on one H100.", "r²SCAN relaxation, in the large cell: 57 s on 32 vCPUs (AMD EPYC).", "r²SCAN relaxation, in the large cell: 5 s on one H100.", "PBE0 relaxation, in the main cell, 3 runs: 5 to 13 s each on one H100.", "PBE0 band edges, in the primitive cell (4 atoms): 7 s on 32 vCPUs (AMD EPYC)."]}